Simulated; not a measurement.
{"formula": "C8H6Br2O4", "space_group": "P2_1/c", "property": "effective masses", "method": {"name": "r²SCAN+rVV10 without spin–orbit coupling or phonons, as the bare bands' conductivity masses, averaged over each edge's carriers at 300 K", "program": "The DFT code and BoltzTraP2 26.3.1"}, "notes": ["A carrier's mass is the harmonic mean over directions.", "The distance to the next band is the least at one k-point, among the states within 0.1 eV of the edge.", "Values are capped at 50 mₑ. A heavier mass is only rough, and the interpolation's noise can make it far too light.", "Coordinates of k are in the reciprocal axes of the conventional cell."], "caution": "The crystal's structure or ground state is in some doubt; see the notes after the results.", "values": {"electron_mass_mₑ": 4.6, "electron_masses_by_direction_mₑ": {"along b": 2.2, "along c": 5.3, "normal to the bc plane": "over 50"}, "electron_density_of_states_mass_mₑ": 8.8, "effective_density_of_conduction_states_at_300_K_per_cm3": 6.5e+20, "conduction_bottom_at": "near k = (0, 0.4, 0)", "distance_to_the_next_conduction_band_eV": 0.0, "hole_mass_mₑ": 3.7, "hole_masses_by_direction_mₑ": {"at 4° from c": 2.4, "at 4° from the normal to the bc plane": 4.6, "along b": 5.7}, "hole_density_of_states_mass_mₑ": 3.5, "effective_density_of_valence_states_at_300_K_per_cm3": 1.7e+20, "valence_top_at": "Γ", "distance_to_the_next_valence_band_eV": 0.15}, "structure": {"cell": {"a": 9.421, "b": 5.263, "c": 10.56, "beta": 120.85}, "sites": [["C", "4e", 0.0088, 0.2121, 0.0921], ["C", "4e", 0.1492, 0.5649, 0.4998], ["C", "4e", 0.1524, 0.1268, 0.0879], ["C", "4e", 0.2995, 0.6985, 0.9055], ["H", "4e", 0.2111, 0.7466, 0.7915], ["H", "4e", 0.2795, 0.5064, 0.9308], ["H", "4e", 0.4257, 0.7226, 0.9295], ["O", "4e", 0.0112, 0.1022, 0.6629], ["O", "4e", 0.2869, 0.6207, 0.5024], ["Br", "4e", 0.3507, 0.1969, 0.7097]], "relaxed_in": "r²SCAN+rVV10", "starting_structure": "a measured one from the Crystallography Open Database"}, "ground_state": {"method": "r²SCAN+rVV10", "program": "dft", "energy_above_hull_meV_per_atom": 362, "magnetic_order": "none"}, "notes_on_the_results": {"notes": ["Electrons, whose edge lies at a point near k = (0, 0.4, 0): 2.22 mₑ along b, 5.31 along c and 63 normal to the bc plane, with a harmonic mean of 4.58. Their density-of-states mass, with all bands and valleys, is 8.79 mₑ. At the edge's own wavevector, the next band lies 0.16 eV higher. Among the states within 0.1 eV of the edge, that vertical distance falls to zero.", "The remaining notes are on the crystal's structure and ground state.", "Its volume ends 6% smaller than in the measured structure from which it began. The calculation leaves out thermal and zero-point expansion.", "In our tests on crystals of molecules, so narrow a gap in r²SCAN+rVV10 was typically 25 to 40% narrower than HSE06's, which may itself be too narrow."], "on_the_method": {"known_error": "We have no test on crystals of molecules or on bands as narrow as its electrons' and holes', whose masses depend strongly on the functional, and whose real carriers often hop as small polarons."}}, "run_times": {"this_property": ["r²SCAN+rVV10 single point with band energies, 7 runs (40 atoms, 24 k-points): from 7 s (bands at 1 k-point) to 39 s (bands at 320 k-points) on 16 vCPUs (AMD EPYC), summing to 2.7 min.", "BoltzTraP2, band interpolation and Boltzmann transport (40 atoms, 4 bands, 782 irreducible k-points): 23 s on 4 vCPUs (AMD EPYC).", "Together these used 44 vCPU-minutes."]}}